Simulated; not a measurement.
{"material": "amorphous SiO₂/largely crystalline HfO₂ with an oxide layer of 50% Hg and 50% Lu", "family": "dipole layers between amorphous silica and largely crystalline hafnia", "design": {"dopant": "Lu", "codopant": "Hg", "share": 50}, "added_cations_1e14_per_cm2": {"Hg": 3.63, "Lu": 3.63}, "method": "Learned potentials made this structure. NEP89 quenched the two films, and PET-MAD relaxed them, and then, with every mass set to 25 u, melted the middle of the stack at 5000 K, held it at 3200 K for 4.5 ps, cooled it to 1400 K in 9 ps and then to 100 K, and relaxed it. r²SCAN at 500 eV (PAW, Γ point, dipole correction) then relaxed it for up to 12 steps, towards 0.12 eV/Å. Atoms tagged 0 stayed where the potentials put them, and those tagged 2 moved as one body. The undoped stacks' and crystalline oxides' values were calculated beforehand in the DFT code, with the same PAW files. A threshold shift is the vacuum step of a blank, which is the same stack with a layer of HfO₂, less this stack's.", "check_against_measurements": {"summary": "This method missed its check against measured shifts twice. At first, against the stack with no layer, only three of La, Al, Y, Mg and Sc had the right sign, where four were asked. The blank was brought in after that, and Ti, Ta, Sr and three lanthanides were tried, the last with Y standing in for them in the melt. Differences between layers were then 0.32 V off (root mean square), where 0.25 was allowed and predicting no change gives 0.44. Against the blank, ten of the 11 shifts were too negative, and two of the three measured as positive weren't reproduced. The most negative shift was about twice the largest reported for it, and for the four new elements with negative measured shifts, differences were no better than predicting none. So the check supports a large change's direction, and not its size. Most measured doses are unknown, and two values are inferred from abstracts. The other elements, and the gap, thickness and energy, are unchecked.", "properties": {"threshold shift": {"bar": "missed, with differences between layers 0.32 V off, where 0.25 was allowed and predicting no change gives 0.44, and two of three measured positive shifts not reproduced", "least_change_taken_as_resolved": "0.75 V"}}}, "limits": "There is no silicon channel, gate metal or fixed charge, and the layer was put at the interface by hand. The potentials have no explicit long-range electrostatics. PET-MAD's energies favour large dipoles more than r²SCAN's do, so it probably exaggerates differences between layers. The slab's free faces can set its gap. The melt's height is fixed by an assumed volume for each oxide, which the added thickness mostly repeats.", "zero_of_the_shifts": "The blank only adds HfO₂ to HfO₂, which should shift nothing, yet its vacuum step lies 0.26 ± 0.05 V from that of the stack with no layer, for an unknown cause. So the zero of these shifts is unsure by about that much, and those from the blank were mostly more negative than the measured ones.", "failed": "Only 84 of the 128 cells gave a value, which is too few for a fair mean. Left out: 38 because the gap was under 0.2 eV; 6 because an atom of the melt reached an outer face.", "run_times": ["melt and quench of 2 cells with the learned potential PET-MAD, 64 runs (162 atoms): 2,402 to 5,779 s each on 4 vCPUs (AMD EPYC, Intel Xeon).", "r²SCAN relaxation, 122 runs (162 atoms): 155 to 1,559 s each on 16 vCPUs (AMD EPYC, Intel Xeon).", "HSE06 single point, 3 runs (162 atoms): 502 to 911 s each on 16 vCPUs (AMD EPYC, Intel Xeon)."]}